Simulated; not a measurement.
{"formula": "ScIn(PO4)2", "space_group": "I-4m2", "property": "surface energy and band edges", "of": {"face": "(1 1 0)", "terminations": ["2 O, with ScP at 0.83 Å beneath it as cut", "2 O, with InP at 0.85 Å beneath it as cut"]}, "method": {"name": "r²SCAN on a slab, with HSE06 for the band edges that are marked so", "program": "dft", "known_error": "In our tests on ten faces, ionisation energies were on average 0.4 eV off in HSE06 and 0.8 in r²SCAN, and up to 1.1 and 1.7 too low (MgO), and seven faces' affinities 0.3 and 0.4 eV off on average, and up to 0.9 and 1.2; the surface energy is untested."}, "notes": ["The band edges are the crystal's own, and leave out the face's states in the gap, which either side may hold.", "The cut breaks 7.3 In–O (2.20 Å) and 7.3 Sc–O (2.18 Å) bonds per nm², for the two new faces together.", "The slab's two sides differ, so its energy and stress are their means, and any pair of numbers is in the order of the terminations.", "The slab is bare and stoichiometric. A learned potential (PET-OMat) chose its cut and starting positions, from which r²SCAN relaxed it, with its middle held. A reconstruction may have been missed.", "The remaining notes are on the crystal's structure and ground state.", "The gap in r²SCAN is typically 20 to 30% too narrow, by our tests."], "structure": {"cell": {"a": 6.642, "c": 5.847}, "sites": [["Sc", "2a", 0, 0, 0], ["In", "2c", 0, 0.5, 0.25], ["P", "2b", 0, 0, 0.5], ["P", "2d", 0, 0.5, 0.75], ["O", "8i", 0.177, 0, 0.6698], ["O", "8i", 0.319, 0, 0.0848]], "relaxed_in": "r²SCAN", "starting_structure": "a calculated one, made by putting other elements into a structure from the Materials Project or the Crystallography Open Database and relaxing it with the learned potential PET-OMat", "slab": {"atoms": 60, "thickness_A": 23.5, "surface_cell": {"a": 5.53, "b": 5.53, "gamma": 116.2}}}, "values": {"mean_surface_energy_J_per_m2": 0.96, "ionisation_energy_eV": [8.59, 8.39], "electron_affinity_eV": [3.81, 3.61], "ionisation_energy_hse06_eV": [9.47, 9.25], "electron_affinity_hse06_eV": [3.51, 3.3], "filled_surface_states_above_valence_top_eV": 0.39, "empty_surface_states_below_conduction_bottom_eV": 0.77, "mean_tensile_surface_stress_averaged_over_directions_N_per_m": 2.7, "outer_atoms_move_out_from_slab_middle_A": [{"O": 0.07}, {"O": 0.07}]}, "ground_state": {"method": "r²SCAN", "program": "dft", "energy_above_hull_meV_per_atom": 17, "magnetic_order": "none"}, "run_times": {"this_property": ["The learned potential PET-OMat, first guess at the structure, which DFT may not use (12 atoms): 10 s on 4 vCPUs (AMD EPYC).", "The learned potential PET-OMat, screening and relaxations of candidate slabs, 3 runs (at most 128 atoms): from 2.9 min (1 face) to 9.1 min (13 faces) on 16 vCPUs (AMD EPYC), summing to 18 min.", "r²SCAN relaxation in a fixed cell, 6 runs (cell with vacuum): from 15 s (36 atoms, 9 k-points, 5 steps) to 62 s (96 atoms, 6 k-points, 6 steps) on 16 vCPUs (AMD EPYC), summing to 2.9 min.", "r²SCAN single point, 8 runs (cell with vacuum): from 19 s (48 atoms, 16 k-points) to 45 s (96 atoms, 8 k-points) on 16 vCPUs (AMD EPYC), summing to 3.8 min.", "r²SCAN single point, 6 runs: from 9 s (12 atoms, 128 k-points) to 42 s (36 atoms, 16 k-points, cell with vacuum) on 4 vCPUs (AMD EPYC), summing to 2.1 min.", "r²SCAN single point with band energies, 3 runs (cell with vacuum): from 47 s (60 atoms, 16 k-points, bands at 38 k-points) to 1.9 min (96 atoms, 8 k-points, bands at 22 k-points) on 16 vCPUs (AMD EPYC), summing to 3.8 min.", "r²SCAN single point with band energies, 2 runs (12 atoms, bands at 1 k-point): 7 s (45 k-points) and 7 s (4×4×4 k-mesh) on 4 vCPUs (AMD EPYC).", "HSE06 single point with band energies (12 atoms, 45 k-points, bands at 4 k-points): 12 s on 16 vCPUs (AMD EPYC).", "HSE06 single point, 3 runs (cell with vacuum): from 34 s (36 atoms, 9 k-points) to 1.9 min (60 atoms, 6 k-points) on 16 vCPUs (AMD EPYC), summing to 3.3 min.", "Together these used 8.6 vCPU-hours.", "These runs were for 3 cuts of its faces together."]}}